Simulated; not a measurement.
{"formula": "RhAsS", "space_group": "Pca2_1", "property": "effective masses", "method": {"name": "r²SCAN without spin–orbit coupling or phonons, as the bare bands' conductivity masses, averaged over each edge's carriers at 300 K", "program": "The DFT code and BoltzTraP2 26.3.1", "known_error": "We have no test on the edges of a gap that may lie between d levels, whose masses depend strongly on the functional."}, "notes": ["A carrier's mass is the harmonic mean over directions.", "The distance to the next band is the least at one k-point, among the states within 0.1 eV of the edge.", "Coordinates of k are in the reciprocal axes of the conventional cell.", "The remaining notes are on the crystal's structure and ground state.", "The gap in r²SCAN is typically 20 to 30% too narrow, by our tests."], "structure": {"cell": {"a": 5.808, "b": 5.818, "c": 5.8}, "sites": [["Rh", "4a", 0.0002, 0.2468, 0], ["As", "4a", 0.1145, 0.634, 0.1146], ["S", "4a", 0.1133, 0.1366, 0.3875]], "relaxed_in": "r²SCAN", "starting_structure": "a calculated one from the Open Quantum Materials Database"}, "values": {"electron_mass_mₑ": 0.65, "electron_masses_by_direction_mₑ": {"along c": 0.49, "along a": 0.63, "along b": 0.99}, "electron_density_of_states_mass_mₑ": 1.7, "effective_density_of_conduction_states_at_300_K_per_cm3": 5.5e+19, "conduction_bottom_at": "near k = (0.4, 0.5, 0.4)", "distance_to_the_next_conduction_band_eV": 0.0, "hole_mass_mₑ": 0.57, "hole_masses_by_direction_mₑ": {"along b": 0.51, "along a": 0.55, "along c": 0.67}, "hole_density_of_states_mass_mₑ": 2.0, "effective_density_of_valence_states_at_300_K_per_cm3": 6.9e+19, "valence_top_at": "near k = (0.4, 0.4, 0)", "distance_to_the_next_valence_band_eV": 0.0}, "ground_state": {"method": "r²SCAN", "program": "dft", "energy_above_hull_meV_per_atom": 0, "magnetic_order": "none"}, "run_times": {"this_property": ["r²SCAN single point with band energies, 2 runs (12 atoms, 54 k-points): 11 s (bands at 2 k-points) and 26 s (bands at 54 k-points) on 4 vCPUs (AMD EPYC).", "r²SCAN single point with band energies, 5 runs (12 atoms, 54 k-points): from 19 s (bands at 249 k-points) to 27 s (bands at 283 k-points) on 16 vCPUs (AMD EPYC), summing to 2.0 min.", "BoltzTraP2, band interpolation and Boltzmann transport (12 atoms, 8 bands, 797 irreducible k-points): 22 s on 4 vCPUs (AMD EPYC).", "Together these used 36 vCPU-minutes."]}}